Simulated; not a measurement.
{"formula": "K6Yb3P5S20", "space_group": "C2/c", "property": "a calculation that gave no result", "of": "relaxed structure and ground state", "method": {"name": "LAK", "program": "VASP 6.6.1", "in_general": "The crystal is relaxed with density functional theory in VASP, a plane-wave PAW code, using LAK, a meta-GGA functional, with spin. DFT starts from a learned potential's guess (PET-MAD or PET-OMat) where that lies near the starting structure, and from the starting structure too where the guess goes far. A few collinear magnetic orders are tried wherever a moment survives, and the relaxation keeps the starting symmetry unless such an order lowers it. All this is at 0 K, for perfectly ordered crystals, without zero-point energy, spin–orbit coupling, a Hubbard U or long-range dispersion forces. VASP gives the energies, forces and stresses, and our own optimiser moves the atoms and the cell, with the stress corrected for the finite cutoff."}, "notes": ["Its times may leave out other runs that it had begun."], "structure": {"relaxed_in": null, "starting_structure": "a measured one from the Crystallography Open Database", "before_relaxation": {"space_group": "C2/c", "cell": {"a": 27.12, "b": 12.551, "c": 25.193, "beta": 118.94}, "sites": [["K", "8f", 0.0308, 0.1786, 0.0217], ["K", "8f", 0.0686, 0.2107, 0.2303], ["K", "8f", 0.0722, 0.2054, 0.732], ["K", "8f", 0.1682, 0.3326, 0.577], ["K", "8f", 0.1779, 0.4018, 0.3624], ["K", "8f", 0.2178, 0.2899, 0.0736], ["Yb", "8f", 0.0141, 0.4903, 0.8775], ["Yb", "8f", 0.125, 0.0062, 0.4374], ["Yb", "8f", 0.2327, 0.0302, 0.2434], ["P", "8f", 0.0674, 0.2624, 0.4078], ["P", "8f", 0.0831, 0.2621, 0.9056], ["P", "8f", 0.1267, 0.4623, 0.69], ["P", "8f", 0.1697, 0.0006, 0.5947], ["P", "8f", 0.1773, 0.0278, 0.3362], ["S", "8f", 0.021, 0.1267, 0.3848], ["S", "8f", 0.0341, 0.1338, 0.8969], ["S", "8f", 0.0454, 0.356, 0.4604], ["S", "8f", 0.0503, 0.3509, 0.332], ["S", "8f", 0.0505, 0.3483, 0.8263], ["S", "8f", 0.0679, 0.3733, 0.6204], ["S", "8f", 0.0821, 0.4445, 0.2177], ["S", "8f", 0.0863, 0.3658, 0.9706], ["S", "8f", 0.0935, 0.0479, 0.5278], ["S", "8f", 0.0951, 0.0302, 0.3158], ["S", "8f", 0.1503, 0.2248, 0.4515], ["S", "8f", 0.1599, 0.2024, 0.9277], ["S", "8f", 0.163, 0.1311, 0.1393], ["S", "8f", 0.1736, 0.4496, 0.1634], ["S", "8f", 0.1819, 0.3695, 0.7601], ["S", "8f", 0.1911, 0.1003, 0.7954], ["S", "8f", 0.1958, 0.1628, 0.3013], ["S", "8f", 0.2087, 0.1166, 0.6585], ["S", "8f", 0.2154, 0.0325, 0.0523], ["S", "8f", 0.2264, 0.0249, 0.4279]]}}, "notes_on_the_results": {"notes": ["It was stopped before it finished."]}, "run_times": {"this_calculation": ["The learned potential PET-MAD, first guess at the structure, which DFT may not use (136 atoms): 44 s on 4 vCPUs (AMD EPYC).", "VASP, LAK single point, unfinished, 2 runs (136 atoms, 3 k-points, spin-polarised, light settings): 6.0 h each on 16 vCPUs (AMD EPYC).", "Together these used 192 vCPU-hours."]}}